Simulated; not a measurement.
{"material": "amorphous Zr₀.₈Mg₀.₂O₁.₈ on monolayer MoS₂", "family": "amorphous insulators on monolayer channels", "design": {"channel": "MoS2", "host": "Zr", "guest": "Mg", "share": 0.2, "nitrogen": 0}, "what": "one periodic stack of amorphous Zr₀.₈Mg₀.₂O₁.₈ and monolayer MoS₂, with two interfaces", "formula": "Mg8Mo12Zr32H8O76S24", "method": "A stack is periodic, with one perfect trigonal prismatic sheet of 12 formula units between the two faces of a film of the insulator. The film was melted and quenched alone by the learned potential PET-MAD, with every mass set to 25 u, and four hydrogens on each face, which extra anions balance (two H₂O in an oxide). Restraints kept it within 21 Å, the anions apart, and each hydrogen on an anion near its face. That potential, with D3's dispersion, laid the sheet on the film and set the stack's height. Then r²SCAN+rVV10 relaxed its atoms for up to about eight steps at Γ, and r²SCAN at one other k-point lined up the sheet and the film's middle by the potentials at their atoms. The insulator's edges are medians over 6 cells of the glass alone, which PET-MAD quenched and r²SCAN relaxed. They are from PBE0 with 1/ε∞ of exact exchange, in one snapshot of PET-MAD's zero-point and 300 K vibrations. The sheet is cut from the 2H crystal, as r²SCAN+rVV10 relaxes that. Its edges are the free sheet's in HSE06, each moved as spin–orbit coupling moves r²SCAN's. The code is our DFT code, but for the crystal, the spin–orbit shifts and the glass's ε∞, which are VASP's.", "check_against_measurements": {"summary": "This method failed its check, against 20 barriers for holes by photoemission on MoS₂ and WS₂ of one or more layers. A change of insulator was 1.31 eV off (root mean square), where 0.5 was allowed and predicting no change gives 1.28. The values were 1.0 eV off, and the worst, one each of TiO₂ and ZnO, 2.5 eV. Three changes of channel on silica were 0.95 eV off, against 0.57. Six conduction edges by internal photoemission were from 0.4 eV too low to 1.4 eV too high. These figures are from before hydrogen was tethered to the anions in the melt. The channel's gap, which the barrier for electrons subtracts, is unchecked, as are the density, the permittivity and the bonds.", "properties": {}}, "caveats": ["The barriers rest on the dipoles of the film's faces, which the potential and the assumed amount of hydrogen set, and the standard errors leave that out. The potential feels no long-range field, and nothing keeps a film unpolarised. So a stack's barriers are for the film's middle, between faces whose own can differ by 2 eV. An insulator that is grown on a sheet may meet it quite differently, and its screening of the sheet's gap isn't included.", "A stack has a gap if r²SCAN gives it over 0.3 eV at its one k-point. The others are averaged in, and the mean is unsound if they are the majority.", "By our own rule, a cell is partly crystallised if its cations' strongest Bragg peak is over half a perfect crystal's. Glassy ones have 0.15 to 0.4 of it, and some lie between.", "The hybrid's gaps of these glasses can miss those of real films by about 2 eV either way. Silica's is 9.9 eV against a measured 8.9 (Afanas'ev and Stesmans, 2000).", "The quick quench leaves defects in some films, such as molecules of water, or silicon with under four anions."], "against_photoemission": "This very pair wasn't compared. In the check's ZrO₂ on monolayer MoS₂, the barrier for holes is 1.51 eV below one group's measured value. In the check's ZrO₂ on multilayer MoS₂, the barrier for holes is 0.23 eV above one group's measured value. Those two groups' measurements conflict by about 1.7 eV, once the calculated change with thickness is allowed for. This design may miss by another amount.", "this_stack": {"electron_barrier_ev": 1.948, "hole_barrier_ev": 1.841, "r2scan_gap_at_one_k_point_ev": 2.076}, "mean_of_all_stacks": {"electron_barrier_ev": 2.257, "hole_barrier_ev": 1.531, "percent_with_a_gap": 100.0}, "partly_crystallised": false, "strongest_bragg_peak_of_the_cations": 0.31, "closest_pair_across_without_hydrogen": {"atoms": "S–O", "angstrom": 2.83}, "hydrogens_on_no_anion": 0, "oxygens_with_two_or_more_hydrogens": 0, "quench_ps": 14.7, "structure_from_learned_potential": {"lattice_angstrom": [[11.0, 0.0, 0.0], [-5.5, 9.526, 0.0], [0.0, 0.0, 22.413]], "sites_fractional": [["Mo", 0.1744, 0.677, 0.0649], ["S", 0.8404, 0.3437, 0.9955], ["S", 0.8383, 0.3417, 0.1339], ["Mo", 0.3409, 0.0111, 0.0634], ["S", 0.0046, 0.6763, 0.9975], ["S", 0.0068, 0.6771, 0.1347], ["Mo", 0.1738, 0.1771, 0.0649], ["S", 0.8401, 0.8436, 0.9957], ["S", 0.8386, 0.8436, 0.1344], ["Mo", 0.3407, 0.5104, 0.065], ["S", 0.0071, 0.1773, 0.9954], ["S", 0.0062, 0.1765, 0.1341], ["Mo", 0.5073, 0.8438, 0.0633], ["S", 0.175, 0.5101, 0.9961], ["S", 0.174, 0.5105, 0.1344], ["Mo", 0.5065, 0.3423, 0.0638], ["S", 0.1719, 0.0104, 0.9953], ["S", 0.1752, 0.0109, 0.1341], ["Mo", 0.672, 0.6761, 0.0647], ["S", 0.3394, 0.3433, 0.9952], ["S", 0.3417, 0.344, 0.1343], ["Mo", 0.8387, 0.0105, 0.0646], ["S", 0.5061, 0.6754, 0.9947], ["S", 0.5061, 0.679, 0.1334], ["Mo", 0.6723, 0.1758, 0.0635], ["S", 0.3405, 0.8431, 0.9945], ["S", 0.3428, 0.8468, 0.1322], ["Mo", 0.839, 0.5088, 0.0653], ["S", 0.5068, 0.177, 0.9938], ["S", 0.5072, 0.1767, 0.1329], ["Mo", 0.0066, 0.8443, 0.0656], ["S", 0.6737, 0.5101, 0.9951], ["S", 0.6724, 0.5082, 0.1332], ["Mo", 0.0071, 0.3436, 0.0649], ["S", 0.6738, 0.0103, 0.9941], ["S", 0.6713, 0.0107, 0.1331], ["Zr", 0.332, 0.2501, 0.4417], ["Mg", 0.302, 0.9633, 0.8361], ["O", 0.5007, 0.0358, 0.6319], ["O", 0.9211, 0.5225, 0.3014], ["Mg", 0.3772, 0.2772, 0.6553], ["O", 0.4299, 0.4518, 0.4965], ["Zr", 0.5441, 0.873, 0.6502], ["Zr", 0.0335, 0.2, 0.6792], ["O", 0.8674, 0.2364, 0.8236], ["O", 0.7404, 0.2052, 0.5566], ["O", 0.2227, 0.9158, 0.5815], ["O", 0.9517, 0.5402, 0.422], ["Zr", 0.0108, 0.6999, 0.3517], ["Zr", 0.6517, 0.4413, 0.7876], ["O", 0.399, 0.025, 0.2552], ["Zr", 0.3568, 0.6959, 0.325], ["O", 0.9955, 0.0436, 0.617], ["O", 0.9893, 0.3444, 0.4949], ["Zr", 0.5838, 0.4528, 0.5519], ["O", 0.949, 0.8149, 0.6826], ["O", 0.1411, 0.1815, 0.382], ["O", 0.6904, 0.3181, 0.3898], ["O", 0.1709, 0.838, 0.7657], ["O", 0.4975, 0.0292, 0.4896], ["Zr", 0.8991, 0.6361, 0.4916], ["O", 0.466, 0.9335, 0.3652], ["Zr", 0.5475, 0.5871, 0.6841], ["O", 0.6403, 0.6285, 0.2398], ["O", 0.6536, 0.2698, 0.7506], ["O", 0.1509, 0.8076, 0.8798], ["O", 0.1799, 0.7524, 0.4807], ["O", 0.6989, 0.6373, 0.4937], ["Zr", 0.6652, 0.0881, 0.8032], ["Zr", 0.5156, 0.1598, 0.3158], ["O", 0.2399, 0.0363, 0.4766], ["O", 0.2207, 0.0827, 0.8157], ["Zr", 0.2157, 0.7255, 0.5703], ["O", 0.1723, 0.9108, 0.3587], ["Zr", 0.0648, 0.3791, 0.823], ["Zr", 0.7564, 0.7866, 0.2904], ["Zr", 0.7756, 0.8478, 0.773], ["O", 0.517, 0.3194, 0.2746], ["O", 0.937, 0.7731, 0.4219], ["O", 0.1272, 0.5651, 0.7786], ["O", 0.2837, 0.174, 0.5836], ["Mg", 0.2666, 0.4086, 0.5553], ["O", 0.9323, 0.0108, 0.4948], ["O", 0.9463, 0.8147, 0.2985], ["Zr", 0.5287, 0.6059, 0.4317], ["O", 0.4025, 0.1392, 0.3894], ["O", 0.6905, 0.8128, 0.6875], ["O", 0.4232, 0.8094, 0.5746], ["O", 0.115, 0.3608, 0.617], ["O", 0.8052, 0.5382, 0.8547], ["O", 0.771, 0.9773, 0.2672], ["O", 0.9468, 0.8058, 0.5531], ["O", 0.7046, 0.1609, 0.3101], ["O", 0.713, 0.6125, 0.6243], ["O", 0.6607, 0.6304, 0.766], ["O", 0.4978, 0.0427, 0.8437], ["O", 0.2156, 0.1615, 0.7061], ["Zr", 0.9346, 0.3612, 0.5801], ["O", 0.9436, 0.8311, 0.8146], ["O", 0.2687, 0.7298, 0.2541], ["O", 0.0315, 0.5143, 0.8805], ["O", 0.4276, 0.4097, 0.383], ["O", 0.4168, 0.6702, 0.686], ["O", 0.8648, 0.2164, 0.6606], ["O", 0.2055, 0.3379, 0.8567], ["O", 0.9925, 0.5784, 0.5606], ["O", 0.2318, 0.5617, 0.5286], ["Zr", 0.107, 0.0271, 0.5421], ["O", 0.4874, 0.3526, 0.8391], ["O", 0.1971, 0.6989, 0.373], ["Zr", 0.509, 0.4844, 0.2976], ["Zr", 0.3057, 0.9232, 0.4189], ["Zr", 0.6726, 0.2147, 0.6659], ["O", 0.7497, 0.436, 0.5138], ["Zr", 0.6727, 0.2386, 0.4726], ["Mg", 0.1629, 0.3383, 0.3265], ["Zr", 0.8705, 0.3541, 0.3464], ["O", 0.8222, 0.419, 0.6416], ["O", 0.6851, 0.8954, 0.584], ["Zr", 0.4122, 0.0895, 0.564], ["Mg", 0.0418, 0.9799, 0.3572], ["O", 0.4968, 0.2622, 0.5001], ["Zr", 0.988, 0.1828, 0.4445], ["O", 0.1695, 0.2393, 0.4971], ["O", 0.618, 0.8212, 0.4458], ["O", 0.986, 0.2809, 0.2824], ["O", 0.566, 0.7843, 0.321], ["O", 0.8784, 0.5691, 0.7453], ["Zr", 0.3037, 0.285, 0.7968], ["Zr", 0.9351, 0.6224, 0.6606], ["O", 0.9462, 0.0325, 0.7435], ["Mg", 0.2098, 0.5512, 0.7029], ["Zr", 0.0261, 0.658, 0.8137], ["Mg", 0.5784, 0.9072, 0.5143], ["Zr", 0.828, 0.8432, 0.6127], ["Mg", 0.8105, 0.8441, 0.4484], ["O", 0.4337, 0.4609, 0.6132], ["O", 0.662, 0.631, 0.3591], ["Zr", 0.1466, 0.5494, 0.4481], ["O", 0.1323, 0.6503, 0.6563], ["O", 0.1563, 0.3564, 0.7415], ["O", 0.5452, 0.283, 0.6172], ["O", 0.468, 0.3965, 0.7269], ["O", 0.687, 0.9165, 0.8237], ["Zr", 0.6798, 0.9873, 0.3566], ["Zr", 0.1, 0.9664, 0.7413], ["O", 0.0556, 0.3758, 0.3866], ["O", 0.3299, 0.5036, 0.2923], ["O", 0.6335, 0.024, 0.7169], ["O", 0.3438, 0.601, 0.4112], ["O", 0.8571, 0.9681, 0.3752], ["O", 0.7776, 0.1415, 0.4263], ["H", 0.2205, 0.6705, 0.2207], ["H", 0.9736, 0.2904, 0.2406], ["H", 0.3438, 0.9238, 0.2515], ["H", 0.8515, 0.0705, 0.2621], ["H", 0.9534, 0.4695, 0.9078], ["H", 0.1569, 0.7699, 0.9176], ["H", 0.9827, 0.8787, 0.852], ["H", 0.7785, 0.5389, 0.8957]]}, "structure_after_r2scan": {"lattice_angstrom": [[11.0, 0.0, 0.0], [-5.5, 9.526, 0.0], [0.0, 0.0, 22.413]], "sites_fractional": [["Mo", 0.1831, 0.6822, 0.0657], ["S", 0.8492, 0.3487, 0.9963], ["S", 0.8478, 0.3465, 0.1355], ["Mo", 0.3494, 0.0164, 0.0646], ["S", 0.0136, 0.6816, 0.998], ["S", 0.0163, 0.6818, 0.1363], ["Mo", 0.1828, 0.1824, 0.0659], ["S", 0.8497, 0.8489, 0.9963], ["S", 0.8479, 0.8488, 0.1359], ["Mo", 0.35, 0.5156, 0.0658], ["S", 0.0161, 0.1823, 0.9959], ["S", 0.0154, 0.1816, 0.1355], ["Mo", 0.5165, 0.8491, 0.0639], ["S", 0.1842, 0.5154, 0.9965], ["S", 0.1829, 0.5153, 0.1355], ["Mo", 0.5159, 0.3482, 0.0651], ["S", 0.1809, 0.0157, 0.9959], ["S", 0.1844, 0.0164, 0.1357], ["Mo", 0.6824, 0.6818, 0.0658], ["S", 0.349, 0.3486, 0.9959], ["S", 0.3505, 0.3492, 0.1358], ["Mo", 0.8486, 0.0157, 0.0655], ["S", 0.5162, 0.6807, 0.9953], ["S", 0.5158, 0.6843, 0.1345], ["Mo", 0.6813, 0.1813, 0.0646], ["S", 0.3491, 0.8488, 0.9951], ["S", 0.3517, 0.8513, 0.1334], ["Mo", 0.8488, 0.5145, 0.0664], ["S", 0.5155, 0.1826, 0.9946], ["S", 0.5158, 0.1818, 0.1346], ["Mo", 0.016, 0.8495, 0.0667], ["S", 0.6832, 0.5155, 0.9961], ["S", 0.6821, 0.5138, 0.1349], ["Mo", 0.0163, 0.3487, 0.0657], ["S", 0.6836, 0.016, 0.9946], ["S", 0.6806, 0.0153, 0.1344], ["Zr", 0.3287, 0.2501, 0.4416], ["Mg", 0.3025, 0.9592, 0.8344], ["O", 0.4973, 0.0306, 0.6281], ["O", 0.9211, 0.5211, 0.3012], ["Mg", 0.3764, 0.2761, 0.655], ["O", 0.4259, 0.4515, 0.4964], ["Zr", 0.539, 0.8675, 0.6499], ["Zr", 0.0322, 0.1972, 0.6803], ["O", 0.8681, 0.2355, 0.8228], ["O", 0.7412, 0.2094, 0.5603], ["O", 0.2195, 0.916, 0.5823], ["O", 0.9478, 0.5397, 0.4216], ["Zr", 0.0076, 0.6996, 0.3516], ["Zr", 0.6516, 0.437, 0.7862], ["O", 0.3967, 0.0251, 0.2556], ["Zr", 0.352, 0.6956, 0.3243], ["O", 0.9915, 0.0424, 0.6165], ["O", 0.9755, 0.3421, 0.4941], ["Zr", 0.5805, 0.4514, 0.5511], ["O", 0.9455, 0.8136, 0.6828], ["O", 0.1352, 0.1789, 0.3828], ["O", 0.688, 0.3152, 0.3912], ["O", 0.17, 0.8339, 0.7642], ["O", 0.4979, 0.0302, 0.4901], ["Zr", 0.8949, 0.6367, 0.4912], ["O", 0.4618, 0.9328, 0.3655], ["Zr", 0.5472, 0.5854, 0.6842], ["O", 0.6373, 0.6291, 0.2397], ["O", 0.6538, 0.2684, 0.7472], ["O", 0.1551, 0.8029, 0.8789], ["O", 0.1784, 0.7534, 0.4805], ["O", 0.6951, 0.6369, 0.4927], ["Zr", 0.6661, 0.0903, 0.8001], ["Zr", 0.5134, 0.1612, 0.3159], ["O", 0.2399, 0.0374, 0.4779], ["O", 0.2194, 0.0781, 0.8153], ["Zr", 0.2116, 0.7255, 0.5702], ["O", 0.1684, 0.9103, 0.3592], ["Zr", 0.0662, 0.3771, 0.8237], ["Zr", 0.7545, 0.7886, 0.2902], ["Zr", 0.7762, 0.8447, 0.773], ["O", 0.5179, 0.3219, 0.275], ["O", 0.9333, 0.7727, 0.4213], ["O", 0.1247, 0.5604, 0.7778], ["O", 0.2807, 0.1765, 0.583], ["Mg", 0.2662, 0.4093, 0.5562], ["O", 0.9308, 0.0095, 0.4922], ["O", 0.9424, 0.8117, 0.2979], ["Zr", 0.5235, 0.604, 0.4311], ["O", 0.3975, 0.1393, 0.3886], ["O", 0.6882, 0.8104, 0.6874], ["O", 0.4174, 0.7983, 0.5743], ["O", 0.1178, 0.362, 0.619], ["O", 0.804, 0.5327, 0.854], ["O", 0.7666, 0.9769, 0.2656], ["O", 0.943, 0.8075, 0.5521], ["O", 0.7014, 0.1609, 0.3106], ["O", 0.7133, 0.6109, 0.6239], ["O", 0.6601, 0.6276, 0.7656], ["O", 0.4994, 0.0436, 0.8415], ["O", 0.2157, 0.1581, 0.7057], ["Zr", 0.9412, 0.3676, 0.5819], ["O", 0.944, 0.8269, 0.8149], ["O", 0.2609, 0.7286, 0.254], ["O", 0.0315, 0.512, 0.8809], ["O", 0.4217, 0.4083, 0.3825], ["O", 0.4145, 0.6658, 0.6872], ["O", 0.8679, 0.2181, 0.6609], ["O", 0.2073, 0.3351, 0.8569], ["O", 0.9884, 0.5823, 0.5606], ["O", 0.2168, 0.5535, 0.5294], ["Zr", 0.1028, 0.0275, 0.5421], ["O", 0.4884, 0.347, 0.8384], ["O", 0.1927, 0.6978, 0.3728], ["Zr", 0.5057, 0.4855, 0.2968], ["Zr", 0.3033, 0.9243, 0.4189], ["Zr", 0.6719, 0.21, 0.6612], ["O", 0.7476, 0.4368, 0.5136], ["Zr", 0.6757, 0.239, 0.4745], ["Mg", 0.159, 0.3356, 0.3262], ["Zr", 0.8682, 0.3534, 0.3466], ["O", 0.8223, 0.4182, 0.6414], ["O", 0.6817, 0.8934, 0.5838], ["Zr", 0.4076, 0.0906, 0.5626], ["Mg", 0.0363, 0.9776, 0.358], ["O", 0.496, 0.2631, 0.4987], ["Zr", 0.9858, 0.1852, 0.4454], ["O", 0.1653, 0.2414, 0.4973], ["O", 0.6126, 0.8195, 0.445], ["O", 0.9817, 0.2778, 0.2828], ["O", 0.5605, 0.7833, 0.3199], ["O", 0.878, 0.5682, 0.7447], ["Zr", 0.3044, 0.2814, 0.7972], ["Zr", 0.9311, 0.6209, 0.6597], ["O", 0.947, 0.0303, 0.7437], ["Mg", 0.2067, 0.5448, 0.7016], ["Zr", 0.0245, 0.6534, 0.8133], ["Mg", 0.5721, 0.9026, 0.5143], ["Zr", 0.8248, 0.8419, 0.6128], ["Mg", 0.8049, 0.8419, 0.4478], ["O", 0.434, 0.461, 0.6131], ["O", 0.6567, 0.6299, 0.3585], ["Zr", 0.1419, 0.549, 0.4473], ["O", 0.1275, 0.6433, 0.655], ["O", 0.156, 0.3521, 0.7426], ["O", 0.5426, 0.2807, 0.6155], ["O", 0.4674, 0.394, 0.7266], ["O", 0.6858, 0.9167, 0.8203], ["Zr", 0.6743, 0.9849, 0.3563], ["Zr", 0.1009, 0.9636, 0.7406], ["O", 0.0542, 0.3757, 0.3867], ["O", 0.3256, 0.5034, 0.2928], ["O", 0.6313, 0.0232, 0.7139], ["O", 0.3396, 0.6011, 0.4111], ["O", 0.8464, 0.9565, 0.3724], ["O", 0.7745, 0.1372, 0.4263], ["H", 0.1766, 0.6731, 0.2313], ["H", 0.9695, 0.2892, 0.241], ["H", 0.3384, 0.924, 0.2518], ["H", 0.8469, 0.0709, 0.2613], ["H", 0.9491, 0.4642, 0.9059], ["H", 0.1669, 0.7608, 0.9144], ["H", 0.985, 0.8772, 0.8517], ["H", 0.7764, 0.5349, 0.8948]]}, "definitions": "The barrier for holes is the channel's valence edge less the insulator's, and that for electrons is the insulator's conduction edge less the channel's. By our own rule, the glass's valence edge passes over one filled level for every 20 anions, which in oxides usually puts it 0.2 to 0.7 eV under the highest, and with nitrogen can put it further. Its conduction edge passes over up to as many empty levels that are spread over fewer than ten atoms.", "run_times": ["r²SCAN and HSE06 on the channel in our DFT code, 2 runs (3 to 12 atoms): 8 to 30 s each on 16 vCPUs (AMD EPYC, Intel Xeon).", "melt, quench and vibrations of the glass with PET-MAD, 6 runs (98 atoms): 1,348 to 2,539 s each on 4 vCPUs (AMD EPYC).", "r²SCAN relaxation of the glass in our DFT code, 6 runs (98 atoms): 128 to 372 s each on 16 vCPUs (AMD EPYC, Intel Xeon).", "levels of the glass in our DFT code, once with HSE06 and twice with dielectric-dependent PBE0, 6 runs (98 atoms): 221 to 658 s each on 16 vCPUs (AMD EPYC, Intel Xeon).", "melt and quench of the film with PET-MAD, 16 runs (124 atoms): 1,217 to 3,455 s each on 4 vCPUs (AMD EPYC, Intel Xeon).", "relaxation of the sheet on the film with PET-MAD and D3, 16 runs (160 atoms): 345 to 771 s each on 4 vCPUs (AMD EPYC, Intel Xeon).", "r²SCAN+rVV10 relaxation of the stack in our DFT code, 16 runs (160 atoms): 58 to 186 s each on 16 vCPUs (AMD EPYC, Intel Xeon)."]}